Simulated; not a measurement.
{"formula": "Nd4InSbS9", "space_group": "P4_32_12", "property": "relaxed structure and ground state", "method": {"name": "r²SCAN+rVV10", "program": "our DFT code", "in_general": "The crystal is relaxed with density functional theory in our DFT code, a plane-wave PAW code, using r²SCAN+rVV10, with spin. That is r²SCAN, a meta-GGA functional, with the nonlocal rVV10 term for dispersion forces. DFT starts from a learned potential's guess (PET-MAD or PET-OMat) where that lies near the starting structure, and from the starting structure too where the guess goes far. A few collinear magnetic orders are tried wherever a moment survives, and the relaxation keeps the starting symmetry unless such an order lowers it. All this is at 0 K, for perfectly ordered crystals, without zero-point energy, spin–orbit coupling or a Hubbard U.", "caveats": ["Holding 4f in the core leaves false steps in formation energy. Beyond La's own error against measurement, our sesquioxides in plain r²SCAN are bound too weakly by 0.4 eV for each Pr, 0.25 for Nd and 0.1 for Sm, and too strongly by up to 0.1 for Tb to Er and 0.2 for Tm.", "The steps are smaller in alloys. The energy above competing phases mostly cancels these steps. A frozen 4f shell overstates the lanthanides' contraction. In our r²SCAN tests against measured cells, insulators' volumes were typically 2% too large with Pr or Nd and 1 to 2% too small with Dy to Tm, against 0.5% too large with Y, La or Lu.", "Our PAW files hold the 4f electrons of Nd in the core, as those of a trivalent ion, so its 4f moments and levels are left out unless a method treats that shell by name."]}, "notes": ["Nd is calculated as trivalent, with its 4f electrons held in the core, so their moment and levels are left out. Its PAW file is pslibrary's, regenerated by Quantum ESPRESSO 7.5's atomic code with an added f projector that was set by agreement with VASP.", "Holding 4f in the core leaves false steps in formation energy. Beyond La's own error against measurement, our sesquioxides in plain r²SCAN are bound too weakly by 0.4 eV for each Pr, 0.25 for Nd and 0.1 for Sm, and too strongly by up to 0.1 for Tb to Er and 0.2 for Tm. Gd's and Lu's, with 4f in the valence, are 0.15 and 0.2 too weak on that scale. The steps are smaller in alloys. The energy above competing phases mostly cancels these steps. A frozen 4f shell overstates the lanthanides' contraction. In our r²SCAN tests against measured cells, insulators' volumes were typically 2% too large with Pr or Nd and 1 to 2% too small with Dy to Tm, against 0.5% too large with Y, La or Lu."], "values": {"volume_Å3_per_atom": 23.91, "density_g_per_cm3": 5.1, "formation_energy_eV_per_atom": -1.813, "band_gap_eV": 2.54, "least_direct_gap_eV": 2.54, "magnetic_order_without_4f_moments": "none"}, "structure": {"cell": {"a": 10.135, "c": 27.936}, "sites": [["Nd", "8b", 0.0008, 0.2336, 0.3004], ["Nd", "8b", 0.0107, 0.3495, 0.4471], ["Nd", "8b", 0.0572, 0.7272, 0.5926], ["Nd", "8b", 0.0601, 0.276, 0.5882], ["In", "8b", 0.0125, 0.7959, 0.4535], ["Sb", "8b", 0.008, 0.1395, 0.8063], ["S", "4a", 0.1952, 0.1952, 0], ["S", "4a", 0.8176, 0.8176, 0], ["S", "8b", 0.0012, 0.4962, 0.7813], ["S", "8b", 0.0039, 0.6021, 0.401], ["S", "8b", 0.005, 0.9879, 0.398], ["S", "8b", 0.0115, 0.1764, 0.7121], ["S", "8b", 0.0202, 0.8122, 0.6999], ["S", "8b", 0.1761, 0.7014, 0.8734], ["S", "8b", 0.1901, 0.2985, 0.3719], ["S", "8b", 0.1968, 0.7952, 0.9937]], "relaxed_in": "r²SCAN+rVV10", "starting_structure": "a measured one from the Crystallography Open Database", "before_relaxation": {"space_group": "P4_32_12", "cell": {"a": 10.072, "c": 27.829}, "sites": [["Nd", "8b", 0.0016, 0.233, 0.3007], ["Nd", "8b", 0.0103, 0.3494, 0.4472], ["Nd", "8b", 0.0562, 0.7277, 0.5924], ["Nd", "8b", 0.0597, 0.2756, 0.5883], ["In", "8b", 0.013, 0.7957, 0.4531], ["Sb", "8b", 0.0092, 0.1414, 0.8054], ["S", "4a", 0.193, 0.193, 0], ["S", "4a", 0.8165, 0.8165, 0], ["S", "8b", 0.001, 0.4967, 0.7814], ["S", "8b", 0.0036, 0.6021, 0.401], ["S", "8b", 0.0047, 0.9904, 0.3989], ["S", "8b", 0.0099, 0.1771, 0.7112], ["S", "8b", 0.02, 0.812, 0.7003], ["S", "8b", 0.1766, 0.7015, 0.8736], ["S", "8b", 0.1899, 0.2981, 0.372], ["S", "8b", 0.1975, 0.7934, 0.9943]]}}, "measured": ["The calculation began from the structure of COD 4117408 (Zhao et al., Journal of the American Chemical Society, 2012, doi:10.1021/ja2109008)."], "notes_on_the_results": {"notes": ["Relaxed Nd₄InSbS₉: space group P4_32_12, 120 atoms in the primitive cell, 23.91 Å³ per atom, 5.10 g/cm³", "Neighbours: Nd1 has 8 S (6 at 2.79 to 2.89 and 2 at 3.45 to 3.48 Å) [1 more S at 3.69 Å]. Nd2 and Nd4 have 8 S (6 at 2.80 to 2.92 and 2 at 3.60 to 3.78 Å) [more S from 3.91 Å]. Nd3 has 8 S (7 at 2.80 to 3.14 and 1 at 3.72 Å). In has 4 S (2 at 2.45, 1 at 2.48 and 1 at 2.49 Å) [InS₄ tetrahedron, angles 105 to 114°]. Sb has 4 S at 2.44 to 2.87 Å [SbS₄, all to one side, with angles of 78 to 161°]. S1 has 2 In at 2.48 Å (110° apart) and 4 Nd (2 at 3.48 and 2 at 3.72 Å). S2 has 4 Nd (2 at 2.84 and 2 at 2.92 Å). S3 and S9 have 4 Nd at 2.79 to 2.91 Å. S4 has 1 In at 2.45 Å and 3 Nd (2 at 2.87 and 1 at 2.89 Å). S5 has 1 In at 2.49 Å, 2 Nd at 2.87 and 2.91 Å and 1 Sb at 2.87 Å. S6 has 2 Sb at 2.47 and 2.66 Å and 3 Nd (1 at 2.89, 1 at 3.60 and 1 at 3.64 Å). S7 has 1 Sb at 2.44 Å and 3 Nd (1 at 2.85, 1 at 2.89 and 1 at 3.14 Å). S8 has 4 Nd at 2.79 to 2.84 Å. S10 has 1 In at 2.45 Å and 4 Nd (2 at 2.88 to 2.94 and 2 at 3.45 to 3.78 Å). The shortest Nd–Sb distance is 3.79 Å, Sb–Sb 3.79 Å and Nd–In 3.96 Å.", "Formation energy: −1.813 eV per atom, from double hcp Nd (space group P6_3/mmc), fcc In (space group Fm-3m), rhombohedral Sb (space group R-3m) and orthorhombic S₈ (space group Fddd).", "Magnetism: no moments survive from a start with parallel spins. Nd's 4f moment is left out, since its 4f electrons are held in the core.", "Band gap (r²SCAN+rVV10): 2.54 eV, direct, at Γ. The conduction bands are as low at M, to within 0.01 eV.", "Spin–orbit coupling: no result, so neither the bands nor the formation energy is corrected for it. The run didn't finish."], "on_the_method": {"caveats": ["Spin–orbit coupling: no result, so neither the bands nor the formation energy is corrected for it."]}}, "run_times": {"this_calculation": ["The learned potential PET-OMat, first guess at the structure, which DFT may not use (120 atoms): 18 s on 4 vCPUs (Intel Xeon).", "Our DFT code, r²SCAN+rVV10 single point, 2 runs (120 atoms): 1.7 min (9 k-points, spin-polarised) and 2.4 min (16 k-points) on 16 vCPUs.", "Our DFT code, r²SCAN+rVV10 relaxation (120 atoms, 9 k-points, 8 steps): 2.6 min on 16 vCPUs (AMD EPYC).", "Our DFT code, r²SCAN+rVV10 single point with band energies, 3 runs (120 atoms, 9 k-points): from 1.7 min (bands at 12 k-points) to 3.5 min (bands at 7 k-points) on 16 vCPUs, summing to 7.9 min."]}}